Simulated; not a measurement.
{"material": "amorphous SiO₂/largely crystalline HfO₂ with an oxide layer of 75% Ge and 25% Y", "family": "dipole layers between amorphous silica and largely crystalline hafnia", "design": {"dopant": "Ge", "codopant": "Y", "share": 25}, "added_cations_1e14_per_cm2": {"Ge": 5.44, "Y": 1.81}, "method": "Learned potentials made this structure. NEP89 quenched the two films, and PET-MAD relaxed them, and then, with every mass set to 25 u, melted the middle of the stack at 5000 K, held it at 3200 K for 4.5 ps, cooled it to 1400 K in 9 ps and then to 100 K, and relaxed it. r²SCAN at 500 eV (PAW, Γ point, dipole correction) then relaxed it for up to 12 steps, towards 0.12 eV/Å. Atoms tagged 0 stayed where the potentials put them, and those tagged 2 moved as one body. The undoped stacks' and crystalline oxides' values were calculated beforehand in the DFT code, with the same PAW files. A threshold shift is the vacuum step of a blank, which is the same stack with a layer of HfO₂, less this stack's.", "check_against_measurements": "This method missed its check: for six elements, differences between mean shifts were 0.32 V off, where 0.25 was allowed and predicting no change gives 0.44. That supports a large change's direction, and not its size. The other quantities are unchecked. No measured shift was compared for Ge. Measured with Y alone, in other stacks: −0.14 V for 0.1 nm of its oxide, and −0.22 V for 0.7 nm (Zheng et al., IEEE Transactions on Electron Devices, 2022).", "limits": "There is no silicon channel, gate metal or fixed charge, and the layer was put at the interface by hand. The potentials have no explicit long-range electrostatics. PET-MAD's energies favour large dipoles more than r²SCAN's do, so it probably exaggerates differences between layers. The slab's free faces can set its gap. The melt's height is fixed by an assumed volume for each oxide, which the added thickness mostly repeats.", "note": "This is one small glass. Its step scatters from glass to glass by 0.6 to 1.2 V, depending on the layer, so only the mean of many is a prediction. A state's shares are as the DFT code divides it among the atoms, and another division would give other shares.", "zero_of_the_shifts": "The blank only adds HfO₂ to HfO₂, which should shift nothing, yet its vacuum step lies 0.26 ± 0.05 V from that of the stack with no layer, for an unknown cause. So the zero of these shifts is unsure by about that much, and those from the blank were mostly more negative than the measured ones. This layer's mean shift is negative from the blank and positive from the stack with no layer, so the calculation doesn't show which way it moves a threshold.", "threshold_shift_of_all_cells_V": {"mean": -0.084, "standard_error": 0.071, "cells": 126, "mean_from_the_stack_with_no_layer": 0.177}, "r2SCAN": {"vacuum_step_hafnia_less_silica_eV": -0.808, "slab_gap_eV": 3.96, "highest_filled_state_shares": {"Si": 0.0, "O": 0.95, "Hf": 0.05, "Ge": 0.0, "Y": 0.0}, "lowest_empty_state_shares": {"Si": 0.05, "O": 0.62, "Hf": 0.13, "Ge": 0.18, "Y": 0.01}, "threshold_shift_V": -0.043, "largest_force_left_eV_per_angstrom": 0.087, "dopants": {"Ge": {"effective_coordination_number": 3.97, "oxygen_bond_angstrom": 1.746, "share_of_its_oxygens_on_Si": 0.36, "share_of_its_oxygens_on_Hf": 0.55}, "Y": {"effective_coordination_number": 5.5, "oxygen_bond_angstrom": 2.271, "share_of_its_oxygens_on_Si": 0.08, "share_of_its_oxygens_on_Hf": 1.0}}, "Si_O_Si_bridges": 42, "oxygens_on_one_Si": 12, "O_O_bonds": 0}, "structure_from_the_learned_potentials": {"cell_angstrom": [10.5, 10.5, 29.0], "elements": "Si O Si O O O O O O Si O O O O Si Si O Si O Si O O O O Si O Si Si O O Si O O Si Si Si O O O Si O Si O O O Si Si Si Si O O O O O O O O O O O Si Si O O Si O O Si O O O O O O O Hf Hf O O Hf O O O Hf O O Hf O Hf O O Hf O Hf O O Hf Hf O O Hf O O Hf O O O O Hf Hf Hf O O O O O Hf O Hf O O O O O O O O Hf Hf O O O Hf Hf Hf O O O O O O Hf Hf O O O O Ge O O Ge Ge O O O O Ge Y Ge O O O Ge O O Y O", "tags": "00010100001101010001111001111001111101100101001000011001000111011110001111212111112121212121211111221211212122221112212222211211122122121222122211111111111111111111111", "positions_angstrom": [[9.522, 5.212, 6.355], [1.116, 10.161, 7.566], [8.882, 2.516, 6.348], [2.619, 1.558, 12.028], [2.77, 6.05, 5.523], [8.359, 3.173, 12.224], [8.828, 3.955, 5.572], [6.67, 3.954, 8.921], [2.35, 8.626, 5.641], [1.227, 9.735, 5.976], [2.063, 9.482, 11.468], [9.903, 5.457, 12.341], [7.623, 1.512, 6.081], [4.505, 8.199, 10.087], [9.323, 7.994, 6.295], [3.536, 4.409, 9.054], [2.025, 3.406, 5.26], [4.542, 7.228, 8.806], [2.175, 1.933, 7.311], [2.97, 0.291, 11.119], [8.509, 1.11, 10.527], [0.162, 1.25, 9.096], [4.537, 10.467, 11.352], [5.944, 7.46, 7.987], [6.15, 8.318, 6.607], [2.239, 3.818, 16.193], [7.689, 7.69, 11.541], [9.608, 7.892, 9.411], [2.775, 0.633, 9.556], [8.635, 5.38, 7.723], [1.447, 2.0, 5.854], [9.056, 8.006, 12.357], [6.246, 2.244, 10.869], [6.513, 1.346, 14.333], [9.511, 4.093, 11.53], [3.017, 4.956, 11.77], [1.71, 0.561, 5.133], [4.301, 3.028, 9.267], [7.585, 2.279, 15.137], [3.375, 7.465, 6.091], [9.518, 6.581, 5.513], [7.604, 1.826, 11.652], [7.717, 8.217, 6.187], [4.468, 5.707, 9.316], [3.365, 7.484, 7.716], [2.111, 4.739, 6.236], [10.325, 7.02, 12.061], [8.258, 4.146, 8.698], [6.875, 0.624, 7.248], [3.033, 4.495, 7.532], [9.944, 7.774, 7.801], [0.368, 1.767, 13.707], [0.327, 3.184, 11.345], [5.924, 9.937, 6.7], [8.842, 2.826, 7.946], [9.735, 9.447, 9.786], [4.935, 7.755, 5.636], [0.576, 4.932, 6.735], [10.242, 9.147, 5.607], [0.146, 7.145, 10.442], [9.256, 0.392, 9.276], [5.833, 2.646, 9.364], [5.98, 1.523, 8.24], [8.124, 7.391, 9.992], [5.001, 8.925, 11.455], [9.002, 4.474, 10.066], [6.597, 8.879, 11.591], [1.67, 0.915, 8.463], [10.326, 1.927, 5.976], [8.086, 10.448, 8.093], [2.547, 4.32, 10.346], [6.442, 4.789, 14.483], [9.855, 7.382, 18.8], [8.535, 6.34, 15.196], [1.416, 4.66, 23.862], [4.653, 4.005, 14.134], [8.421, 6.105, 22.332], [6.152, 5.992, 17.49], [4.957, 1.196, 20.22], [1.487, 9.979, 17.137], [9.75, 3.607, 15.883], [1.318, 1.1, 20.176], [6.664, 2.27, 21.856], [9.943, 1.981, 19.494], [1.409, 2.217, 23.8], [8.52, 1.924, 17.894], [3.165, 3.513, 23.439], [1.406, 6.156, 20.153], [6.666, 3.52, 23.443], [3.247, 0.713, 18.021], [4.919, 9.911, 23.859], [3.152, 1.82, 19.66], [10.163, 7.512, 21.842], [3.088, 6.971, 19.422], [8.364, 0.831, 20.25], [0.544, 3.492, 18.546], [6.774, 1.855, 19.55], [4.636, 10.316, 16.813], [6.669, 10.239, 22.046], [8.422, 9.917, 23.857], [6.702, 5.472, 19.382], [3.169, 4.984, 22.047], [4.811, 3.897, 16.222], [8.298, 10.367, 17.543], [10.166, 10.239, 22.035], [4.932, 6.21, 20.113], [3.164, 2.262, 21.851], [3.286, 6.018, 17.733], [4.919, 0.854, 22.337], [10.169, 8.766, 23.425], [1.417, 0.851, 22.324], [10.158, 2.266, 21.845], [6.365, 3.626, 18.742], [7.278, 0.902, 12.946], [8.323, 6.124, 20.307], [8.417, 2.224, 23.808], [4.919, 6.102, 22.336], [7.779, 8.31, 17.244], [3.17, 8.765, 23.429], [6.679, 7.518, 21.85], [3.172, 7.511, 21.846], [3.171, 10.235, 22.038], [4.913, 4.663, 23.867], [8.507, 5.312, 17.907], [4.986, 8.51, 17.528], [1.418, 7.469, 23.795], [3.454, 3.543, 18.846], [9.959, 5.303, 19.338], [9.715, 1.647, 15.286], [8.429, 7.474, 23.807], [6.668, 4.99, 22.053], [8.896, 3.591, 19.958], [8.417, 0.858, 22.33], [1.418, 6.097, 22.328], [9.576, 7.136, 16.809], [4.912, 2.22, 23.813], [0.274, 8.6, 16.397], [4.924, 7.47, 23.805], [8.418, 4.668, 23.864], [10.168, 4.984, 22.043], [10.068, 10.279, 18.57], [6.674, 8.767, 23.435], [10.164, 3.514, 23.435], [1.42, 9.911, 23.85], [5.238, 2.25, 13.815], [6.032, 7.501, 15.028], [5.838, 0.23, 15.274], [2.475, 8.006, 12.317], [0.47, 5.711, 17.261], [2.147, 8.68, 18.898], [3.535, 4.353, 17.316], [6.229, 7.57, 16.781], [4.174, 8.259, 12.722], [6.377, 0.464, 18.082], [8.738, 10.481, 15.696], [0.957, 7.595, 13.104], [7.123, 6.383, 14.181], [0.244, 8.787, 20.017], [0.632, 4.024, 16.847], [0.655, 1.203, 16.549], [4.518, 4.899, 12.345], [2.985, 9.751, 15.911], [1.359, 2.59, 12.59], [2.344, 4.038, 13.046], [2.548, 6.464, 11.519], [7.389, 3.993, 16.56], [7.043, 6.474, 12.43]]}, "structure_after_r2SCAN": {"cell_angstrom": [10.5, 10.5, 29.0], "elements": "Si O Si O O O O O O Si O O O O Si Si O Si O Si O O O O Si O Si Si O O Si O O Si Si Si O O O Si O Si O O O Si Si Si Si O O O O O O O O O O O Si Si O O Si O O Si O O O O O O O Hf Hf O O Hf O O O Hf O O Hf O Hf O O Hf O Hf O O Hf Hf O O Hf O O Hf O O O O Hf Hf Hf O O O O O Hf O Hf O O O O O O O O Hf Hf O O O Hf Hf Hf O O O O O O Hf Hf O O O O Ge O O Ge Ge O O O O Ge Y Ge O O O Ge O O Y O", "tags": "00010100001101010001111001111001111101100101001000011001000111011110001111212111112121212121211111221211212122221112212222211211122122121222122211111111111111111111111", "positions_angstrom": [[9.522, 5.212, 6.355], [1.116, 10.161, 7.566], [8.882, 2.516, 6.348], [2.564, 1.556, 11.992], [2.77, 6.05, 5.523], [8.324, 3.147, 12.221], [8.828, 3.955, 5.572], [6.67, 3.954, 8.921], [2.35, 8.626, 5.641], [1.227, 9.735, 5.976], [2.008, 9.476, 11.452], [9.869, 5.435, 12.352], [7.623, 1.512, 6.081], [4.441, 8.213, 10.066], [9.323, 7.994, 6.295], [3.523, 4.419, 9.051], [2.025, 3.406, 5.26], [4.542, 7.228, 8.806], [2.175, 1.933, 7.311], [2.935, 0.274, 11.117], [8.51, 1.154, 10.467], [0.168, 1.257, 9.084], [4.491, 10.437, 11.394], [5.944, 7.46, 7.987], [6.15, 8.318, 6.607], [2.021, 3.655, 16.004], [7.621, 7.636, 11.473], [9.589, 7.906, 9.405], [2.779, 0.611, 9.546], [8.635, 5.38, 7.723], [1.447, 2.0, 5.854], [8.958, 7.959, 12.332], [6.224, 2.23, 10.849], [6.39, 1.17, 14.156], [9.468, 4.083, 11.533], [2.925, 4.939, 11.722], [1.71, 0.561, 5.133], [4.287, 3.039, 9.281], [7.402, 2.089, 15.028], [3.375, 7.465, 6.091], [9.518, 6.581, 5.513], [7.588, 1.808, 11.606], [7.717, 8.217, 6.187], [4.459, 5.71, 9.322], [3.365, 7.484, 7.716], [2.111, 4.739, 6.236], [10.253, 7.005, 12.067], [8.258, 4.146, 8.698], [6.875, 0.624, 7.248], [3.033, 4.495, 7.532], [9.944, 7.774, 7.801], [0.278, 1.682, 13.619], [0.283, 3.185, 11.315], [5.924, 9.937, 6.7], [8.842, 2.826, 7.946], [9.74, 9.459, 9.785], [4.935, 7.755, 5.636], [0.576, 4.932, 6.735], [10.242, 9.147, 5.607], [0.091, 7.139, 10.452], [9.263, 0.396, 9.258], [5.819, 2.655, 9.354], [5.98, 1.523, 8.24], [8.084, 7.428, 9.921], [4.93, 8.886, 11.464], [8.97, 4.487, 10.074], [6.521, 8.805, 11.595], [1.67, 0.915, 8.463], [10.326, 1.927, 5.976], [8.086, 10.448, 8.093], [2.47, 4.336, 10.282], [6.382, 4.604, 14.314], [9.621, 7.236, 18.604], [8.463, 6.258, 14.952], [1.179, 4.492, 23.62], [4.585, 3.851, 13.95], [8.184, 5.937, 22.09], [5.936, 5.841, 17.267], [4.718, 1.05, 19.99], [1.322, 9.835, 16.938], [9.553, 3.457, 15.706], [1.1, 0.921, 19.939], [6.427, 2.102, 21.614], [9.731, 1.809, 19.26], [1.172, 2.049, 23.557], [8.327, 1.766, 17.65], [2.928, 3.345, 23.196], [1.186, 6.005, 19.919], [6.429, 3.352, 23.2], [3.066, 0.549, 17.81], [4.682, 9.743, 23.616], [2.921, 1.676, 19.424], [9.926, 7.344, 21.599], [2.869, 6.821, 19.202], [8.12, 0.667, 20.004], [0.357, 3.324, 18.364], [6.533, 1.704, 19.338], [4.45, 10.183, 16.564], [6.432, 10.071, 21.803], [8.185, 9.749, 23.614], [6.472, 5.332, 19.158], [2.932, 4.816, 21.804], [4.608, 3.749, 16.0], [8.077, 10.199, 17.352], [9.929, 10.071, 21.793], [4.697, 6.054, 19.886], [2.927, 2.094, 21.608], [3.079, 5.883, 17.503], [4.682, 0.686, 22.094], [9.932, 8.598, 23.182], [1.18, 0.683, 22.082], [9.921, 2.098, 21.603], [6.15, 3.48, 18.531], [7.278, 0.791, 12.824], [8.092, 5.961, 20.079], [8.18, 2.056, 23.566], [4.682, 5.934, 22.093], [7.577, 8.15, 17.027], [2.934, 8.597, 23.186], [6.442, 7.35, 21.608], [2.936, 7.343, 21.604], [2.934, 10.067, 21.796], [4.676, 4.495, 23.624], [8.3, 5.166, 17.701], [4.777, 8.367, 17.243], [1.182, 7.301, 23.552], [3.273, 3.388, 18.603], [9.736, 5.145, 19.141], [9.538, 1.487, 15.144], [8.192, 7.306, 23.565], [6.431, 4.822, 21.811], [8.666, 3.418, 19.726], [8.18, 0.69, 22.088], [1.181, 5.929, 22.086], [9.412, 7.002, 16.612], [4.675, 2.052, 23.57], [0.136, 8.436, 16.21], [4.687, 7.302, 23.563], [8.181, 4.5, 23.621], [9.931, 4.816, 21.8], [9.839, 10.122, 18.371], [6.437, 8.599, 23.192], [9.928, 3.346, 23.192], [1.183, 9.743, 23.607], [5.159, 2.096, 13.594], [5.893, 7.299, 14.793], [5.675, 0.019, 15.017], [2.386, 8.002, 12.316], [0.267, 5.555, 17.097], [1.947, 8.538, 18.665], [3.328, 4.221, 17.085], [6.035, 7.411, 16.544], [4.089, 8.213, 12.707], [6.143, 0.343, 17.836], [8.587, 10.301, 15.524], [0.869, 7.613, 13.102], [7.032, 6.204, 13.991], [0.036, 8.628, 19.794], [0.432, 3.875, 16.67], [0.464, 1.077, 16.422], [4.444, 4.857, 12.228], [2.78, 9.679, 15.649], [1.284, 2.554, 12.565], [2.285, 4.002, 12.999], [2.445, 6.449, 11.534], [7.222, 3.79, 16.428], [6.999, 6.336, 12.241]]}, "run_times": ["melt and quench of 2 cells with the learned potential PET-MAD, 64 runs (167 atoms): 2,322 to 6,673 s each on 4 vCPUs (AMD EPYC, Intel Xeon).", "r²SCAN relaxation, 127 runs (167 atoms): 107 to 737 s each on 16 vCPUs (AMD EPYC, Intel Xeon).", "HSE06 single point, 4 runs (167 atoms): 471 to 529 s each on 16 vCPUs (AMD EPYC)."]}